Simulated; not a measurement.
{"formula": "MgNi2Ge2", "space_group": "I4/mmm", "property": "electric field gradients and quadrupole couplings", "method": {"name": "r²SCAN", "program": "our DFT code", "known_error": "In our tests on 74 crystals, 83 quadrupole couplings of various elements lay typically 10% from the measured ones, and within 25% four times in five, though small ones can be far off."}, "notes": ["The gradients are for atoms at rest. Vzz is the tensor's principal value of largest size. A coupling is the size of eQVzz/h, for the isotope's tabulated quadrupole moment Q (Stone, IAEA, INDC(NDS)-0833, 2021).", "The gradient at Ni is less sure than the known error says. In our repeats of gradients over 0.3 × 10²¹ V/m² that passed our other checks, our DFT code's and VASP's sizes differed by over a quarter at 17 of 48 sites of Ni and 12 of 44 of Ir, against 4% of all others."], "caution": "Some of these results are doubtful; see the notes after them.", "values": {"sites": {"Mg": {"Vzz_1e21_V_per_m2": -0.21, "asymmetry": 0.0, "Vzz_axis": "along c", "isotope": "25Mg", "quadrupole_coupling_size_MHz": 0.99, "highest_NQR_line_MHz": 0.297}, "Ni": {"Vzz_1e21_V_per_m2": 0.43, "asymmetry": 0.0, "isotope": "61Ni", "quadrupole_coupling_size_MHz": 1.7, "highest_NQR_line_MHz": 0.848}, "Ge": {"Vzz_1e21_V_per_m2": 1.37, "asymmetry": 0.0, "isotope": "73Ge", "quadrupole_coupling_size_MHz": 6.5, "highest_NQR_line_MHz": 1.08}}}, "structure": {"cell": {"a": 3.905, "c": 9.898}, "sites": [["Mg", "2a", 0, 0, 0], ["Ni", "4d", 0, 0.5, 0.25], ["Ge", "4e", 0, 0, 0.3772]], "relaxed_in": "r²SCAN", "starting_structure": "a calculated one from the Alexandria database"}, "ground_state": {"method": "r²SCAN", "program": "our DFT code", "energy_above_hull_meV_per_atom": 101, "magnetic_order": "none"}, "notes_on_the_results": {"notes": ["At Ni and Ge, a coarser mesh of k-points may change the gradient by up to a quarter, or by 0.04 × 10²¹ V/m² where it is small."]}, "run_times": {"this_property": ["Our DFT code, r²SCAN single point with electric field gradients, 2 runs (5 atoms): 29 s (3,087 k-points) and 45 s (5,400 k-points) on 4 vCPUs (Intel Xeon)."]}}